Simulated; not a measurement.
{"formula": "Ba5IrAg2", "space_group": "C2/c", "property": "Mössbauer parameters", "of": {"nucleus": "193Ir"}, "method": {"name": "r²SCAN", "program": "dft", "known_error": "These runs use's own PAW data, which differ from the ground state's."}, "notes": ["Spin–orbit coupling is left out, which can move the gradients at and beside Ir. In our tests it moved some heavy elements' by next to nothing, and Bi's in Bi₂Se₃ by over half."], "values": {"sites": {"Ir": {"isomer_shift_mm_per_s": 3.22, "quadrupole_splitting_mm_per_s": 0.98, "Vzz_1e21_V_per_m2": 6.22, "asymmetry": 0.35, "Vzz_axis": "towards a neighbouring Ba"}}}, "structure": {"cell": {"a": 19.59, "b": 7.795, "c": 8.746, "beta": 97.56}, "sites": [["Ba", "4e", 0, 0.0797, 0.25], ["Ba", "8f", 0.1043, 0.3774, 0.9261], ["Ba", "8f", 0.2168, 0.0705, 0.3018], ["Ir", "4c", 0.25, 0.25, 0], ["Ag", "8f", 0.1004, 0.2027, 0.5685]], "relaxed_in": "r²SCAN", "starting_structure": "a calculated one from the Alexandria database"}, "ground_state": {"method": "r²SCAN", "program": "dft", "energy_above_hull_meV_per_atom": 47, "magnetic_order": "none"}, "notes_on_the_results": {"notes": ["The parameters are for atoms at rest. Velocities are for the γ ray of 73 keV. The splitting has the sign of eQVzz, for the ground level's tabulated quadrupole moment Q of +751 mb (Stone, IAEA, INDC(NDS)-0833, 2021).", "By Löwdin's projections in the DFT code, Ir's d orbitals hold 8.34 electrons, and dxy + dx²−y² − (dxz + dyz)/2 − dz² is +0.04, with z along the axis of Vzz. These counts move charge from anions to cations, so they compare only between sites with like neighbours, and to about 0.03 electron. A positive imbalance makes Vzz more positive, but uneven p orbitals, which aren't counted, often outweigh it.", "The isomer shift is against Ir metal, from the density at the nucleus by a straight line that is fitted to the measured shifts of 7 sites. So few sites make the known error itself unsure, and five of them are complex ions, which we calculated in salts of our own choice."]}, "run_times": {"this_property": ["r²SCAN single point with electric field gradients (16 atoms, 320 k-points): 76 s on 16 vCPUs (Intel Xeon).", "r²SCAN single point with electric field gradients on a coarser k-mesh as a check (16 atoms, 162 k-points): 2.5 min on 4 vCPUs (Intel Xeon).", "r²SCAN single point (16 atoms, 162 k-points): 30 s on 16 vCPUs (AMD EPYC).", "Together these used 38 vCPU-minutes."]}}